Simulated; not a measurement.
{"formula": "CsBiSnBr6", "space_group": "P312", "property": "spin–orbit splittings at the band edges", "method": {"name": "r²SCAN with spin–orbit coupling", "program": "dft", "known_error": "In our tests on 11 semiconductors with no atom heavier than tellurium, r²SCAN's split-off energies were typically 5% under the measured ones (in Carrier and Wei, arXiv:cond-mat/0403409), while its gaps are usually too narrow, and its spin splittings have had only one test against measurement (Sakano et al., arXiv:1205.3005)."}, "notes": ["The bands, and so the gap, were made self-consistent with spin–orbit coupling, with no atom moved.", "Coordinates of k are in the reciprocal axes of the conventional cell.", "The remaining notes are on the crystal's structure and ground state.", "Without spin–orbit coupling, the gap in r²SCAN+rVV10 of a compound of Pb, Bi or Po can be far wider than the real one, as it is in PbTe and Bi₂Te₃.", "With spin–orbit coupling a gap in r²SCAN+rVV10 is usually too narrow, so it needn't be nearer the real one than the gap without."], "values": {"r²SCAN_gap_without_the_coupling_eV": 2.78, "r²SCAN_gap_with_the_coupling_eV": 1.92, "valence_top_at": "near k = (0.67, −0.33, 0.33)", "conduction_bottom_at": "near k = (0.67, −0.33, 0.23)", "valence_spin_splitting_meV": 41, "conduction_spin_splitting_meV": 300}, "structure": {"cell": {"a": 7.597, "c": 7.475}, "sites": [["Cs", "1a", 0, 0, 0], ["Bi", "1d", "1/3", "2/3", 0.5], ["Sn", "1f", "2/3", "1/3", 0.5], ["Br", "6l", 0.0106, 0.3907, 0.2685]], "relaxed_in": "r²SCAN+rVV10", "starting_structure": "a calculated one from the Alexandria database"}, "ground_state": {"method": "r²SCAN+rVV10", "program": "dft", "energy_above_hull_meV_per_atom": 58, "magnetic_order": "none"}, "notes_on_the_results": {"notes": ["Without the coupling, the conduction edge at A has three levels within 457 meV. With it, the second pair of levels there lies 1.32 eV higher than the first, and the third 1.76 eV higher. The closest fit to one threefold level has a split-off energy of 1.49 eV. That doesn't count as a value, since levels so far apart may be unrelated, and fit by chance.", "Without the coupling, the valence edge isn't a threefold level that lies clear of the other bands, so it gets no split-off energy.", "Spins at the valence edge: the band's two branches lie 41 meV apart, with their spins along [0 0 1]. The edge is a valley away from the k-points at which time reversal makes them meet, so it has no linear coefficient. Of such points the band comes nearest to the edge at L, 63 meV lower, near which its branches part by 2αk, with α of 0.17 eV Å roughly along [0 3 −1], 0.10 along [2 1 0], and next to nothing at right angles to both.", "Spins at the conduction edge: the band's two branches lie 297 meV apart, with their spins along [0 0 1]. The edge is a valley away from the k-points at which time reversal makes them meet, so it has no linear coefficient. Of such points the band comes nearest to the edge at A, 23 meV higher, near which its branches part by 2αk, with α of 0.32 eV Å across [0 0 1] and 0.27 along it."]}, "run_times": {"this_property": ["r²SCAN single point, 2 runs (9 atoms): 8 s (3×3×3 k-mesh) and 21 s (5×5×5 k-mesh) on 4 vCPUs (Intel Xeon).", "r²SCAN single point with band energies, 3 runs (9 atoms, 3×3×3 k-mesh): from 13 s (bands at 12 k-points) to 30 s (bands at 32 k-points) on 4 vCPUs (Intel Xeon), summing to 73 s.", "r²SCAN+SOC single point with band energies (9 atoms, 3×3×3 k-mesh, with a search for the band edges over many further k-points): 22 s on 16 vCPUs (AMD EPYC).", "Together these used 13 vCPU-minutes."]}}